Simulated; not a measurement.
{"formula": "Ca3AgZn2", "space_group": "P4/mmm", "property": "relaxed structure and formation energy", "method": {"name": "r²SCAN", "program": "dft", "known_error": "On alloys and other crystals with few anions or none in our tests, it missed measured formation enthalpies by 0.05 eV per atom and volumes by 1.5% on average. Its competing phases and elements may have used any of our builds. Put on one zero, their energies agreed within 0.13 meV per atom in nine of ten, but about one magnetic run in fifty ended in another state."}, "notes": ["A learned potential took the relaxation's first steps, and DFT finished it. No distortion of lower symmetry was looked for, except any that an order of spins or orbitals brings, so the crystal may be unstable against one.", "The hull is built from a list of measured and predicted phases of these elements, in the same method. Most of those were relaxed by a learned potential and then loosely by DFT, which in a few left the potential's cell as it was.", "In our tests the cohesive energies of 22 transition metals missed by 0.4 eV per atom on average, and a compound carries its elements' errors in proportion.", "The states at the Fermi level are averaged over about 0.1 eV.", "A label such as Ca1 counts that element's sites, in the structure's order.", "The formation energy is relative to fcc Ca, fcc Ag and hcp Zn.", "Our list of phases has no other structure of this formula, so none was compared."], "structure": {"cell": {"a": 3.662, "c": 11.009}, "sites": [["Ca", "1a", 0, 0, 0], ["Ca", "2g", 0, 0, 0.3296], ["Ag", "1d", 0.5, 0.5, 0.5], ["Zn", "2h", 0.5, 0.5, 0.1637]], "relaxed_in": "r²SCAN", "before_relaxation": {"source": "a calculated one from the Alexandria database", "space_group": "P4/mmm", "cell": {"a": 3.659, "c": 11.231}, "sites": [["Ca", "1a", 0, 0, 0], ["Ca", "2g", 0, 0, 0.3301], ["Ag", "1d", 0.5, 0.5, 0.5], ["Zn", "2h", 0.5, 0.5, 0.1656]]}}, "values": {"formation_energy_eV_per_atom": -0.243, "energy_above_hull_meV_per_atom": 33, "cohesive_energy_eV_per_atom": 2.25, "band_gap_eV": 0.0, "states_at_fermi_level_per_eV_per_atom": 0.67, "unenhanced_sommerfeld_coefficient_mJ_per_K2_per_mol_of_atoms": 1.59, "density_g_per_cm3": 4.04, "volume_Å3_per_atom": 24.61, "magnetic_order": "none", "dimensions_of_bonding": 3, "is_polar": false, "nearest_neighbours_Å": {"Ca–Zn": 3.16, "Ca–Ag": 3.2}, "neighbours": {"Ca1": "8 Zn at 3.16 Å and 6 Ca (2 at 3.63 and 4 at 3.66 Å)", "Ca2": "4 Zn at 3.17 Å, 4 Ag at 3.20 Å and 6 Ca (1 at 3.63, 4 at 3.66 and 1 at 3.75 Å)", "Ag": "8 Ca at 3.20 Å and 4 Ag at 3.66 Å", "Zn": "8 Ca (4 at 3.16 and 4 at 3.17 Å)"}, "shortest_distances_of_other_pairs_Å": {"Zn–Zn": 3.6, "Ag–Zn": 3.7}, "lowest_mixture_of_other_formulas": [{"formula": "CaZn2", "space_group": "Imma", "share_of_atoms": 0.429, "formation_energy_eV_per_atom": -0.318, "structure_is_from": "the Materials Project"}, {"formula": "Ca5Ag2Zn", "space_group": "I4/mcm", "share_of_atoms": 0.381, "formation_energy_eV_per_atom": -0.237, "structure_is_from": "Alexandria"}, {"formula": "Ca5Ag3", "space_group": "I4/mcm", "share_of_atoms": 0.191, "formation_energy_eV_per_atom": -0.257, "structure_is_from": "the Materials Project"}], "energy_above_that_mixture_meV_per_atom": 33}, "notes_on_the_results": {"notes": ["The relaxed crystal is itself among the listed phases, one from Alexandria.", "No lower state came from starting with parallel spins."]}, "run_times": {"relaxation_and_ground_state": ["The learned potential PET-MAD, first guess at the structure, which DFT may not use (6 atoms): 11 s on 4 vCPUs (AMD EPYC).", "r²SCAN single point, 5 runs (6 atoms): from 8 s (200 k-points, light settings) to 15 s (200 k-points, spin-polarised, light settings) on 4 vCPUs (AMD EPYC), summing to 60 s.", "r²SCAN relaxation (6 atoms, 256 k-points, 4 steps): 16 s on 4 vCPUs (AMD EPYC).", "r²SCAN relaxation (6 atoms, 588 k-points, 4 steps): 8 s on 16 vCPUs (AMD EPYC).", "r²SCAN single point with band energies (6 atoms, 288 k-points, bands at 149 k-points): 26 s on 4 vCPUs (AMD EPYC).", "Together these used 9.7 vCPU-minutes."]}}